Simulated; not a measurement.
{"formula": "In2CrF6", "space_group": "C2/m", "property": "relaxed structure and formation energy", "method": {"name": "r²SCAN+U+rVV10 (U = 1 eV on Cr)", "program": "dft", "known_error": "On oxides and halides with a U in our tests, it missed measured formation enthalpies by 0.03 eV per atom and volumes by 2% on average; but in 131 F-rich crystals, r²SCAN+rVV10, mostly without a U, made every volume smaller than the measured one, by 6% on average. Its competing phases and elements may have used any of our builds. Put on one zero, their energies agreed within 0.13 meV per atom in nine of ten, but about one magnetic run in fifty ended in another state."}, "notes": ["A learned potential took the relaxation's first steps, and DFT finished it. No distortion of lower symmetry was looked for, except any that an order of spins or orbitals brings, so the crystal may be unstable against one.", "The hull is built from a list of measured and predicted phases of these elements, in the same method. Most of those were relaxed by a learned potential and then loosely by DFT, which in a few left the potential's cell as it was.", "The energies of the metals with a U, and of O₂, F₂ and Cl₂, each have a shift that is fitted to measured formation enthalpies.", "In our tests on fluorides of Cr and Co, the method favoured the metal's higher valence by about 0.2 eV per metal atom, which bears on the energy above the hull.", "The states at the Fermi level are averaged over about 0.1 eV.", "A label such as F1 counts that element's sites, in the structure's order.", "The formation energy is relative to fcc In, Cr's fitted energy and F₂'s fitted energy.", "Our list of phases has no other structure of this formula, so none was compared.", "r²SCAN+U+rVV10 can choose the wrong magnetic order, or give one to a crystal that really has none."], "caution": "Some of these results are doubtful; see the notes after them.", "structure": {"cell": {"a": 9.13, "b": 5.15, "c": 5.487, "beta": 90.73}, "sites": [["In", "4i", 0.3069, 0, 0.6107], ["Cr", "2a", 0, 0, 0], ["F", "4i", 0.208, 0, 0.9647], ["F", "8j", 0.0166, 0.255, 0.2501]], "relaxed_in": "r²SCAN+U+rVV10 (U = 1 eV on Cr)", "before_relaxation": {"source": "a calculated one from the Alexandria database", "space_group": "C2/m", "cell": {"a": 9.616, "b": 5.331, "c": 5.661, "beta": 91.88}, "sites": [["In", "4i", 0.3067, 0, 0.6142], ["Cr", "2a", 0, 0, 0], ["F", "4i", 0.1994, 0, 0.9471], ["F", "8j", 0.0274, 0.2521, 0.246]]}}, "values": {"formation_energy_eV_per_atom": -2.556, "energy_above_hull_meV_per_atom": 49, "band_gap_eV": 0.0, "states_at_fermi_level_per_eV_per_atom": 0.05, "unenhanced_sommerfeld_coefficient_mJ_per_K2_per_mol_of_atoms": 0.11, "density_g_per_cm3": 5.09, "volume_Å3_per_atom": 14.33, "magnetic_order": "antiferromagnetic", "kind_of_order_is_decided_in_this_method": true, "net_moment_μB_per_formula_unit": 0.0, "dimensions_of_bonding": 3, "is_polar": false, "nearest_neighbours_Å": {"Cr–F": 1.9, "In–F": 2.15}, "neighbours": {"In": "3 F (1 at 2.15 and 2 at 2.18 Å) and 2 In at 3.03 Å [InF₃, with angles of 71 and 90°]", "Cr": "6 F (4 at 1.90 and 2 at 1.91 Å) [CrF₆ octahedron]", "F1": "1 Cr at 1.91 Å and 1 In at 2.15 Å (Cr–F–In 121°)", "F2": "1 Cr at 1.90 Å and 1 In at 2.18 Å (Cr–F–In 135°)"}, "shortest_distances_of_other_pairs_Å": {"In–Cr": 3.55}, "lowest_mixture_of_other_formulas": [{"formula": "InCrF6", "space_group": "R-3", "share_of_atoms": 0.889, "formation_energy_eV_per_atom": -2.931, "structure_is_from": "Alexandria"}, {"formula": "In", "share_of_atoms": 0.111}], "energy_above_that_mixture_meV_per_atom": 49}, "notes_on_the_results": {"notes": ["Through its 3 F, In shares corners with 3 Cr. Through its 6 F, Cr shares corners with 6 In.", "Occupations of the d shells' natural orbitals, out of 1 for each spin, with U = 1 eV on Cr: Cr, majority 0.98, 0.97 × 2, 0.25, 0.24 and minority 0.20 × 2, 0.09, 0.08 × 2.", "The electrons with a U may settle in several states, and this is the lowest that a search found in this cell.", "It has no gap, as the valence and conduction bands overlap, by at least 0.41 eV.", "The crystal comes out as a metal with its U, which suits insulators: a U favours moments, and an order of charges or orbitals that would open a gap can be missed."]}, "run_times": {"relaxation_and_ground_state": ["The learned potential PET-OMat, first guess at the structure, which DFT may not use (9 atoms): 9 s on 4 vCPUs (Intel Xeon).", "r²SCAN+U+rVV10 single point, 5 runs (9 atoms): from 8 s (60 k-points, spin-polarised) to 11 s (144 k-points, spin-polarised, light settings) on 4 vCPUs, summing to 51 s.", "r²SCAN+U+rVV10 single point, 9 runs (spin-polarised): from 7 s (18 atoms, 72 k-points, light settings) to 55 s (18 atoms, 360 k-points) on 16 vCPUs (AMD EPYC), summing to 2.3 min.", "r²SCAN+U+rVV10 search for the lowest filling of the orbitals, 2 runs (spin-polarised, light settings): 10 s (9 atoms, 18 k-points) and 14 s (18 atoms, 12 k-points) on 4 vCPUs (AMD EPYC).", "r²SCAN+U+rVV10 relaxation, 2 runs (9 atoms, spin-polarised): 19 s (300 k-points, 5 steps) and 25 s (288 k-points, 8 steps) on 16 vCPUs (AMD EPYC).", "r²SCAN+U+rVV10 single point with band energies, 2 runs (18 atoms, 360 k-points, spin-polarised): 28 s (bands at 51 k-points) and 69 s (bands at 246 k-points) on 16 vCPUs (AMD EPYC).", "Together these used 80 vCPU-minutes."]}}